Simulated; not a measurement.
{"formula": "Sc3Zn5", "space_group": "I4/mmm", "property": "optical response and colour of a metal", "method": {"name": "r²SCAN", "program": "dft", "known_error": "In our tests on 21 metals, its reflectance near 633 nm missed the measured one by 4 percentage points in the median, but by 19 to 28 in copper, TiN and AuAl₂, and in an earlier test by 38 in VN."}, "notes": ["The spectrum is that of independent particles, without local fields or spin–orbit coupling. The free electrons' damping isn't calculated, but taken as 0.1 eV. The transitions between bands are smeared by 0.1 eV, and their lifetimes, which would smooth peaks and dips, are left out.", "A reflectance is a flat surface's at normal incidence, and the colour is that of its mirror reflection in daylight. They and ε are means over polarisations. The film is free-standing and has that mean ε, and the sunlight is AM1.5G. The sphere is far smaller than the wavelength, and a value for a range is a mean over photon energy. The dip is the lowest clear local minimum from 390 to 750 nm, and its place is only rough.", "The lowest plasmon is taken as the first energy at which ε₁ rises through zero with an ε₂ under 2, or under 5 if that zero is sharp. The strongest peak of energy loss can lie far higher. Over 8 eV ε₁ often grazes zero, so the plasmon can be many eV wide, and another zero could have counted. Its energy hasn't been tested against measurement."], "values": {"unscreened_plasma_energy_of_free_electrons_eV": 3.2, "least_unscreened_plasma_energy_over_polarisations_eV": 2.82, "polarisation_of_plasmon_and_onset": "across c", "lowest_plasmon_eV": 13.56, "interband_onset_eV": null, "reflectance_percent": {"450 nm": 51, "550 nm": 49, "633 nm": 49, "650 nm": 49}, "permittivity_at_633_nm": {"ε1": 2.8, "ε2": 17}, "dip_in_reflectance": {"wavelength_nm": 500, "reflectance_percent": 47}, "interband_ε2": {"0.5 eV": 57, "0.75 eV": 58, "1 eV": 33, "1.25 eV": 28, "1.5 eV": 21, "2 eV": 17, "3 eV": 16, "5 eV": 8.9}, "colour_CIELAB": {"L*": 75, "a*": 2, "b*": -1, "C*": 2}, "sunlight_absorbed_by_an_opaque_piece_percent": 44, "daylight_through_a_10_nm_film_percent": 26, "width_of_hyperbolic_range_eV": 0.0, "absorption_of_a_small_sphere_in_water_um2_per_um3": {"400 to 700 nm": 15, "700 to 1350 nm": 6.2}, "mean_interband_ε2_from_800_to_2500_nm": 39}, "structure": {"cell": {"a": 4.517, "c": 13.344}, "sites": [["Sc", "2a", 0, 0, 0], ["Sc", "4e", 0, 0, 0.2624], ["Zn", "2b", 0, 0, 0.5], ["Zn", "8g", 0, 0.5, 0.1164]], "relaxed_in": "r²SCAN", "starting_structure": "a calculated one from the Alexandria database"}, "ground_state": {"method": "r²SCAN", "program": "dft", "energy_above_hull_meV_per_atom": 46, "magnetic_order": "none"}, "notes_on_the_results": {"notes": ["The free electrons' plasma energy is 3.20 eV (3.4 across c and 2.8 along c). The plasmon is given for light polarised across c, where the crystal conducts best. That polarisation's ε₁ first rises through zero at 1.70 eV, but with an ε₂ of 15 that is too damped to count as a plasmon. The lowest zero that is sharp, or has little loss, is the plasmon at 13.56 eV.", "For light polarised across c, the ε₂ of the transitions between bands is already over 1 at 0.3 eV, the lowest energy that is looked at, so no onset is given. A clear window, in which it stays under 1 just above the plasmon, is looked for only where the plasmon lies under 5 eV.", "At 633 nm, by axis, ε is 4.8 + 17i across c and −1.3 + 17i along c. Depending on the polarisation, it reflects 47% across c and 53% along c, a contrast of 6 points.", "The absorption of a small sphere of it in water has no strong, clear peak between 0.5 and 5 eV, but rises to 57 μm² per μm³ by 5 eV. The sphere's plasmon needs ε₁ near −3.5 and a small ε₂.", "From 0.38 eV to 0.82 eV, ε₁ is negative for one polarisation and positive for another, and that is the widest of several such stretches. But to count as hyperbolic it has to be larger in size than ε₂ in both, and no such range is 0.05 eV wide. Within that stretch it comes nearest at 0.75 eV, where ε is −15 + 52i across c and 23 + 79i along c."]}, "run_times": {"this_property": ["r²SCAN single point with independent-particle optics (8 atoms, 512 k-points, 103 bands, k·p interpolation between the k-points): 42 s on 4 vCPUs (AMD EPYC)."]}}